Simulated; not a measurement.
{"step": "Si–H + H on an anion → bare Si + H₂, in a cell of charge +1", "site": "a dangling bond on Si, backed by two Si and one O", "place": "0.6 Å into the Si from interface 1, the upper (001) face of Si under Al₂O₃", "stack": "Al₂O₃ on Si(001)", "series": ["H that takes the H off one passivated site (at H114, a dangling bond on Si, backed by two Si and one O) in a stack of Al₂O₃ on Si(001), by that H", "the step X–H + H on an anion → bare X + H₂, in a cell of charge +1 (X is the site's own atom), at the dangling bonds in a stack of Al₂O₃ on Si(001)"], "model": "The clean cell has 255 atoms and is 10.9 × 10.9 Å in the plane. It repeats 17 Å of Si and 15 Å of amorphous Al₂O₃, with no vacuum. The cell is a periodic stack of 17 Å of Si(001), at its own r²SCAN lattice in the plane, and 15 Å of amorphous Al₂O₃, of about 3.2 g/cm³. The channel's two faces have 24 Si–O and 4 Si–H bonds, and 2 Si–Si between their own atoms. The film has just enough oxygen to close every shell. The learned potentials NEP89 and PET-MAD melted the film and cooled it over about 110 ps, with restraints that kept the faces' chosen bonds, the layers and a small dipole, and kept it from crystallising. It was chosen from several such quenches for a clean gap and a weak field in the channel, in r²SCAN. r²SCAN made and undid 12 defects in it, to let it settle, and relaxed its atoms and its period. A real interface has many local structures, and this is only one model. The disorder of so small a cell leaves a built-in field of about 0.7 V/nm in the film, in HSE06, which shifts its levels with depth.", "method": "Plane-wave PAW DFT in our DFT code, with waves that fade out about a cutoff of 510 eV and end at 561, the one k-point (¼, ¼, ¼) and 0.01 eV of Gaussian smearing. A model of springs sketched routes for this step, with its possible partners and the sides from which they meet. A learned potential followed those, and proposed 3 routes. The meta-GGA r²SCAN took a single point at each one's top, and relaxed the ends of each, with all atoms free in a fixed lattice. It ran a climbing-image nudged elastic band of five inner images on 1 of them. The screened hybrid HSE06 then relaxed that route's ends and band again. The values in the double range-separated hybrid HISS are single points on HSE06's structures. A charge's periodic images are removed by this study's own solution of Komsa and Pasquarello's model for layered dielectrics. A band edge is the bulk's in the same functional, lined up by the potential in its layer. Every functional's start, top and end were solved with a search for lower electronic states. This is one step at one site of one model, and another mechanism can be lower. The energies have no vibrations, tunnelling or temperature.", "known_errors": "Against 10 measured activation energies of H₂'s reaction with dangling bonds and of the H's loss, with zero-point terms, HSE06 was 0.35 eV off on average (16% of their size). That missed our marks, but beat predicting no change between like cases. The others' mean misses were: HISS 0.36 eV (17%), r²SCAN 0.39 eV (18%). At the Si and Ge of a channel, its barriers counted from H₂ in the gas were on average 0.33 eV too low (21%), and its energies to free an H atom 0.48 eV too high (18%). Some of the measured barriers count from H₂ dissolved in the oxide, which could move that first error by 0.1 eV (6%) either way. Those are all in Si, SiGe, SiC or SiO₂, and no other material's, passivant's or step's energy was checked. This stack's HSE06 barrier for holes from Si into amorphous Al₂O₃, as a mean over its interfaces, is 0.44 eV (14%) under the median of 4 laboratories' measurements, which span 0.8 eV. This stack's HSE06 barrier for electrons from the valence edge of Si into amorphous Al₂O₃, as a mean over its interfaces, is 0.74 eV (22%) under the median of 2 laboratories' measurements. In 162 cases drawn at random, a wider search from another seed found a top over 0.1 eV lower in r²SCAN for 11, by up to 1.05 eV (65% of its barrier). In 124 cases, VASP's r²SCAN barrier on the same structures differed by 0.01 eV on average (0.9%). A site alone was relaxed once from the clean stack's structure, with no search for lower forms. ", "notes": ["In HSE06 the end lies under 0.03 eV below the top, and so is hardly a minimum."], "conventions": "The reaction energy is the end's less the start's. Each is this route's own local minimum, with the reactants or the products side by side, and their lowest form can lie well under it. Atoms keep their numbers in the clean stack, but for added ones and the site's own H, which follow those, and z runs across the layers. Each near atom is given in one periodic image, so a bond may cross the cell's edge. An IAO charge is an atom's charge in our DFT code's intrinsic atomic orbitals. This thin cell's gap is wider than the bulk's, so it can hold a carrier on atoms that it would leave in a thick layer.", "bonds_in_HSE06": {"broken": ["Si103–H256", "O233–H257"], "formed": ["Al175–O251", "H256–H257"]}, "barrier_eV": {"HSE06": 1.23, "HISS": 1.37, "r²SCAN": 1.09}, "reverse_barrier_eV": {"HSE06": 0.02, "HISS": 0.02, "r²SCAN": 0.06}, "reaction_energy_eV": {"HSE06": 1.2, "HISS": 1.35, "r²SCAN": 1.03}, "eV over the neutral dangling bond alone, H₂ in the gas and a hole at the valence edge of Si": {"start": {"HSE06": -1.56, "HISS": -1.9, "r²SCAN": -1.14}, "top": {"HSE06": -0.34, "HISS": -0.53, "r²SCAN": -0.05}, "end": {"HSE06": -0.36, "HISS": -0.55, "r²SCAN": -0.11}}, "agreement_of_the_functionals": {"spread_of_the_barrier": "0.28 eV, or 23% of HSE06's barrier", "all_give_the_reaction_energy_one_sign": true}, "paths": {"HSE06": {"distance_along_it_angstrom": [0.0, 0.43, 0.86, 1.2, 1.66, 2.08, 2.75], "uncorrected_energy_eV": [0.0, 0.03, 0.23, 0.86, 1.19, 1.23, 1.21], "lengths_angstrom": {"Si103–H256": [1.5, 1.51, 1.53, 1.7, 1.99, 2.26, 2.62], "Al175–O251": [2.59, 2.48, 2.37, 2.33, 2.3, 2.28, 2.25], "O233–H257": [0.98, 0.99, 1.01, 1.31, 1.72, 1.93, 2.21], "H256–H257": [1.35, 1.33, 1.26, 0.97, 0.8, 0.77, 0.75]}}, "r²SCAN": {"distance_along_it_angstrom": [0.0, 0.45, 0.95, 1.43, 1.92, 2.39, 2.8], "uncorrected_energy_eV": [0.0, 0.04, 0.37, 1.0, 1.1, 1.07, 1.05], "lengths_angstrom": {"Si103–H256": [1.5, 1.51, 1.6, 1.86, 2.2, 2.49, 2.66], "Al175–O251": [2.55, 2.42, 2.3, 2.26, 2.23, 2.21, 2.19], "O233–H257": [0.99, 1.0, 1.08, 1.58, 1.88, 2.08, 2.24], "H256–H257": [1.32, 1.3, 1.15, 0.84, 0.77, 0.76, 0.75]}}}, "hydrogen's_vibrations_in_r²SCAN": {"moving_atoms_with_all_others_held": ["H256", "H257"], "harmonic_modes_per_cm": {"start": [551, 652, 922, 1087, 2083, 3094], "top": ["299i", 260, 583, 605, 758, 3846], "end": [162, 271, 370, 439, 513, 4241]}, "zero_point_energy_to_add_eV": {"barrier": {"H": -0.145, "D": -0.102}, "reverse_barrier": {"H": 0.003, "D": 0.002}, "reaction_energy": {"H": -0.148, "D": -0.105}}}, "rates": {"about": "Estimates as (kT/h) exp(−barrier/kT), with any zero-point term above, and with no entropy or tunnelling. They are for atoms that already lie as at that end, so the supply of a reactant isn't in them. A barrier under 0.15 eV has none, nor has a path with no top between its ends, or an end that is held or that lies over a dip. The isotope ratio is from the harmonic partition functions of the modes above. An error of 0.1 eV is a factor of 18 at 125 °C, and of 6 at 400 °C.", "forward at 125 °C": {"log10_per_second": {"HSE06": -0.8, "HISS": -2.6, "r²SCAN": 1.0}, "spread_in_decades": 3.6, "rate_over_that_with_D_for_every_moving_H": 2.8}, "forward at 400 °C": {"log10_per_second": {"HSE06": 5.0, "HISS": 4.0, "r²SCAN": 6.1}, "spread_in_decades": 2.1, "rate_over_that_with_D_for_every_moving_H": 1.8}}, "electrons_in_HSE06": {"gap of Si, eV": 1.13, "start": {"iao_charges": {"H256": -0.18, "H257": 0.38, "Si103": 0.69, "O233": -0.77}}, "top": {"iao_charges": {"H256": -0.04, "H257": 0.09, "Si103": 0.86, "O233": -0.94}, "localised orbitals over the valence edge of Si": [{"eV": 1.09, "spin": "both", "filling": 0.0, "largest_shares": {"Si103": 0.19, "Si88": 0.04, "Si93": 0.04, "Si92": 0.04}}]}, "end": {"iao_charges": {"H256": -0.04, "H257": 0.06, "Si103": 0.87, "O233": -0.94}, "localised orbitals over the valence edge of Si": [{"eV": 0.94, "spin": "both", "filling": 0.0, "largest_shares": {"Si103": 0.3, "O106": 0.05}}]}}, "ends_in_HSE06": {"start": [{"atom": "H256", "bonds_angstrom": {"Si103": 1.5}}, {"atom": "H257", "bonds_angstrom": {"O233": 0.982}}, {"atom": "Si103", "bonds_angstrom": {"H256": 1.5, "O106": 1.659, "Si93": 2.322, "Si92": 2.322}, "bond_angles_degrees": [99.2, 107.8, 108.3, 109.3, 115.6, 115.7]}, {"atom": "O233", "bonds_angstrom": {"H257": 0.982, "Al219": 1.788, "Al170": 1.801}, "bond_angles_degrees": [110.0, 110.6, 125.3]}], "end": [{"atom": "H256", "bonds_angstrom": {"H257": 0.755}}, {"atom": "H257", "bonds_angstrom": {"H256": 0.755}}, {"atom": "Si103", "bonds_angstrom": {"O106": 1.608, "Si93": 2.295, "Si92": 2.312}, "bond_angles_degrees": [113.4, 118.6, 121.7]}, {"atom": "O233", "bonds_angstrom": {"Al170": 1.694, "Al219": 1.709}, "bond_angles_degrees": [120.9]}]}, "near_atoms_in_HSE06_angstrom": {"start": {"H257": [0.51, 0.18, 0.94], "H256": [0.32, 0.63, -0.33], "O233": [0.69, 0.21, 1.9], "Si103": [1.23, 1.24, -1.35], "O238": [-2.09, 0.04, 1.76], "Al219": [-0.78, -0.2, 2.84], "Al170": [1.82, 1.56, 2.27], "O106": [2.31, 2.23, -0.57], "O109": [-2.37, -2.26, 0.34], "Si93": [2.38, -0.5, -2.38], "Si92": [-0.35, 2.31, -2.67], "O225": [0.88, 2.95, 1.84], "Si98": [-2.35, -2.36, -1.33], "O183": [2.1, -2.3, 2.37], "Si90": [-0.4, -3.17, -2.33], "Si89": [-3.07, -0.47, -2.56], "O144": [3.4, 0.87, 1.99], "Al161": [3.33, -0.96, 2.26], "O149": [-0.36, -1.62, 3.75], "O240": [-1.09, 0.89, 4.22], "O251": [1.62, 1.79, 3.99], "O242": [2.46, -0.65, 4.16], "Al224": [1.38, -2.17, 4.18], "Si104": [3.45, 3.42, -0.88], "Al143": [0.19, 1.79, 4.98], "Al175": [1.42, 4.19, 3.05], "Si88": [3.79, 0.9, -3.7], "Si87": [1.03, 3.77, -3.81]}, "top, those over 0.1 Å from the start": {"H257": [0.0, 0.0, 0.0], "H256": [-0.31, 0.0, -0.71], "O233": [0.73, 0.15, 1.79], "Si103": [1.35, 1.28, -1.55], "Al219": [-0.67, -0.21, 2.71], "Al170": [1.73, 1.46, 2.18], "O106": [2.34, 2.21, -0.67], "O225": [0.95, 2.95, 1.72], "O251": [1.6, 1.92, 3.91], "Al175": [1.52, 4.04, 3.09]}, "end, those over 0.1 Å from the start": {"H257": [-0.27, -0.31, -0.17], "H256": [-0.51, -0.4, -0.88], "O233": [0.72, 0.16, 1.75], "Si103": [1.38, 1.3, -1.53], "Al219": [-0.66, -0.21, 2.69], "Al170": [1.73, 1.46, 2.16], "O106": [2.37, 2.23, -0.68], "O225": [0.96, 2.96, 1.7], "O251": [1.6, 1.93, 3.9], "Al175": [1.52, 4.03, 3.09]}}, "run_times": ["r²SCAN relaxation in our DFT code (255 atoms): 63 s on 16 vCPUs (AMD EPYC).", "r²SCAN single point with a search for lower states in our DFT code, 5 runs (254 to 256 atoms): 104 to 270 s each on 16 vCPUs (AMD EPYC, AMD EPYC 9755, Intel Xeon).", "sketches of the reaction's routes from a model of springs: 3 s on 2 vCPUs (Intel Xeon).", "searches for saddles and their ends with a learned potential, and not DFT (256 atoms): 44 s on one shared H100.", "r²SCAN single point in our DFT code, 3 runs (256 atoms): 39 to 148 s each on 16 vCPUs (AMD EPYC, Intel Xeon).", "r²SCAN relaxation of a reaction's end in our DFT code, 7 runs (254 to 256 atoms): 74 to 554 s each on 16 vCPUs (AMD EPYC, Intel Xeon).", "r²SCAN elastic band in our DFT code (256 atoms): 1,233 s on 16 vCPUs (Intel Xeon).", "HSE06 relaxation in our DFT code (255 atoms): 289 s on 16 vCPUs (AMD EPYC).", "HSE06 single point with a search for lower states in our DFT code (255 atoms): 433 s on 32 vCPUs (AMD EPYC).", "HSE06 relaxation of a reaction's end in our DFT code, 2 runs (256 atoms): 332 to 481 s each on 16 vCPUs (AMD EPYC, AMD EPYC 9755).", "HSE06 elastic band in our DFT code (256 atoms): 3,483 s on 32 vCPUs (AMD EPYC 9755).", "HSE06 single point with a search for lower states in our DFT code, 3 runs (256 atoms): 33 to 34 s each on one H100.", "HSE06 relaxation of a reaction's end in our DFT code (254 atoms): 19 s on one H200.", "HSE06 single point with a search for lower states in our DFT code (254 atoms): 30 s on one H200.", "HISS single point with a search for lower states in our DFT code, 3 runs (256 atoms): 47 to 48 s each on one H100.", "HISS single point with a search for lower states in our DFT code (255 atoms): 512 s on 32 vCPUs (AMD EPYC).", "HISS single point with a search for lower states in our DFT code (254 atoms): 47 s on one H200.", "r²SCAN displacements of hydrogen in our DFT code, 3 runs (256 atoms): 239 to 1,353 s each on 16 vCPUs (AMD EPYC, Intel Xeon)."]}